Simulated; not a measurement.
{"formula": "SrAuScTe3", "space_group": "Pnma", "property": "electric field gradients and quadrupole couplings", "method": {"name": "r²SCAN+rVV10", "program": "dft", "known_error": "These runs use's own PAW data, which differ from the ground state's."}, "notes": ["The gradients are for atoms at rest. Vzz is the tensor's principal value of largest size. A coupling is the size of eQVzz/h, for the isotope's tabulated quadrupole moment Q (Stone, IAEA, INDC(NDS)-0833, 2021). A site's number counts its element's sites in the structure's order.", "Spin–orbit coupling is left out, which can move the gradients at and beside Au and Te. In our tests it moved some heavy elements' by next to nothing, and Bi's in Bi₂Se₃ by over half.", "The remaining notes are on the crystal's structure and ground state.", "Without spin–orbit coupling, a narrow gap in r²SCAN+rVV10 of a compound of Sb, Te, Hg or Tl can be too wide as well as too narrow.", "With spin–orbit coupling a gap in r²SCAN+rVV10 is usually too narrow, so it needn't be nearer the real one than the gap without."], "caution": "The crystal's structure or ground state is in some doubt; see the notes after the results.", "structure": {"cell": {"a": 11.273, "b": 4.258, "c": 14.311}, "sites": [["Sr", "4c", 0.2232, 0.25, 0.017], ["Au", "4c", 0.2523, 0.25, 0.7139], ["Sc", "4c", 0.4619, 0.25, 0.2453], ["Te", "4c", 0.0639, 0.25, 0.6021], ["Te", "4c", 0.2209, 0.25, 0.3358], ["Te", "4c", 0.471, 0.25, 0.6198]], "relaxed_in": "r²SCAN+rVV10", "starting_structure": "a calculated one from the Open Quantum Materials Database"}, "values": {"sites": {"Sr": {"Vzz_1e21_V_per_m2": 0.73, "asymmetry": 0.37, "isotope": "87Sr", "quadrupole_coupling_size_MHz": 5.4, "highest_NQR_line_MHz": 0.891}, "Au": {"Vzz_1e21_V_per_m2": -5.92, "asymmetry": 0.0, "Vzz_axis": "towards a neighbouring Te", "isotope": "197Au", "quadrupole_coupling_size_MHz": 78.4, "highest_NQR_line_MHz": 39.2}, "Sc": {"Vzz_1e21_V_per_m2": 1.56, "asymmetry": 0.19, "isotope": "45Sc", "quadrupole_coupling_size_MHz": 8.31, "highest_NQR_line_MHz": 1.78}, "Te1": {"Vzz_1e21_V_per_m2": 30.9, "asymmetry": 0.21}, "Te2": {"Vzz_1e21_V_per_m2": -12.6, "asymmetry": 0.08}, "Te3": {"Vzz_1e21_V_per_m2": 14.8, "asymmetry": 0.25}}}, "ground_state": {"method": "r²SCAN+rVV10", "program": "dft", "energy_above_hull_meV_per_atom": 51, "magnetic_order": "none"}, "notes_on_the_results": {"notes": ["Among the atoms of Au, Vzz lies along 2 different directions.", "By Löwdin's projections in the DFT code, Au's d orbitals hold 9.74 electrons, and dxy + dx²−y² − (dxz + dyz)/2 − dz² is +0.04, with z along the axis of Vzz. These counts move charge from anions to cations, so they compare only between sites with like neighbours, and to about 0.03 electron. A positive imbalance makes Vzz more positive, but uneven p orbitals, which aren't counted, often outweigh it.", "The gradient at Au is less sure than the known error says. Those of linear gold(I) were 11 to 38% too small, and those of square-planar gold(III) up to 1.9 mm/s off, most of all where the measured one is near zero.", "The remaining notes are on the crystal's structure and ground state.", "The ground state's band edges weren't searched for again with spin–orbit coupling, so its gap with that may be too wide."]}, "run_times": {"this_property": ["r²SCAN+rVV10 single point with electric field gradients (24 atoms, 56 k-points): 97 s on 4 vCPUs (Intel Xeon).", "r²SCAN+rVV10 single point (24 atoms, 56 k-points): 61 s on 16 vCPUs (Intel Xeon).", "Together these used 23 vCPU-minutes."]}}